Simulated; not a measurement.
{"title": "The residual resistivity of amorphous Ti72Si18C10", "composition, at.%": {"Ti": 72.1, "Si": 17.9, "C": 10.0}, "series": ["The residual resistivity of amorphous Ti–Si–C with Ti:Si about 4:1", "The residual resistivity of amorphous Ti–Si–C with about 10 at.% C"], "method": "The Kubo–Greenwood formula, summed by our own script on the levels and velocities of plane-wave PAW DFT in VASP 6.6.1, in r²SCAN, PBEsol and LDA, all on structures that PBEsol relaxed at 520 eV on 2×2×2 k-points. Each method has one self-consistent run on each cell, on 8 other inequivalent k-points, at 400 eV, with a Gaussian smearing of 0.1 eV and the PBE PAW datasets C, Si and Ti_pv. The runs have no spin, and no moments were tried. A periodic cell conducts perfectly by itself, so each one's conductivity, as a mean over directions, was summed with an added scattering rate η of 0.1 to 0.5 eV (a Lorentzian's half width), and fitted to 1/(ρ + aη) + cη. The result is the cells' mean ρ, and the extrapolation is our own. The atoms are at rest, so it leaves out phonons, as well as grain boundaries, surfaces, spin–orbit coupling and localisation beyond the cell.", "structures found by": "Three glasses of 140 atoms in a cube were quenched on the learned potential PET-MAD-XS, which has no spin, with every mass set to 40 u. Each random packing was held at 4200 K for 4 ps, cooled to 1260 K at a fixed volume, in 20 ps, and then further at zero pressure. The learned potential PET-MAD relaxed its atoms, and PBEsol then relaxed those and its volume. That is a far faster quench than any real one, and a deposited film may be less dense, differently ordered, partly crystalline or of several phases.", "our tests": "We haven't tested the size of the glass's cell, or the speed of its quench.", "lab check": "This method missed its lab check on glasses. r²SCAN (or PBEsol, for one with moments) was off by a factor of 1.5 on average, where our limit for passing is 1.35, against the measured resistivities of 14 amorphous alloys of transition metals with Si, Al or N. It was too low for 12 of them, and sevenfold too low for the richest in Si. It also put two of Ti with Si in the wrong order, among three pairs that differ only in composition. All were of two elements, only one had N, and none had Cu, Ru, Rh, Ir, B, C, O or two transition metals.", "results": {"r²SCAN": {"the residual resistivity, in µΩ·cm": 204, "the same from each cell alone, µΩ·cm": [206, 208, 199], "the same from η of 0.2 to 0.6 eV, µΩ·cm": 202, "states at the Fermi level, per eV and atom": 0.87}, "PBEsol": {"the residual resistivity, in µΩ·cm": 187, "the same from each cell alone, µΩ·cm": [189, 190, 183], "the same from η of 0.2 to 0.6 eV, µΩ·cm": 185, "states at the Fermi level, per eV and atom": 0.98}, "LDA": {"the residual resistivity, in µΩ·cm": 183, "the same from each cell alone, µΩ·cm": [185, 185, 179], "the same from η of 0.2 to 0.6 eV, µΩ·cm": 181, "states at the Fermi level, per eV and atom": 1.0}}, "the methods' range, as % of their mean": 11, "the relaxed cells, in PBEsol": {"density, g/cm³": 4.53, "shortest and typical distance from an atom of the first element to the nearest of the second, Å": {"C–C": [2.85, 3.34], "C–Si": [1.98, 3.25], "C–Ti": [2.0, 2.06], "Si–Si": [2.35, 3.03], "Si–Ti": [2.41, 2.51], "Ti–Ti": [2.33, 2.68]}}, "the first cell": {"vectors, Å": [[12.798, 0.0, 0.0], [0.0, 12.798, 0.0], [0.0, 0.0, 12.798]], "atoms, Å": [["C", 11.36, 10.72, 11.3], ["C", 9.87, 11.29, 1.88], ["C", 5.39, 12.14, 7.81], ["C", 3.8, 6.65, 0.24], ["C", 8.19, 10.47, 11.3], ["C", 8.81, 12.57, 4.73], ["C", 1.42, 7.19, 7.82], ["C", 6.15, 0.99, 10.42], ["C", 2.5, 3.95, 5.73], ["C", 6.95, 1.86, 7.54], ["C", 3.03, 6.96, 4.59], ["C", 10.77, 7.54, 11.68], ["C", 12.74, 10.17, 1.15], ["C", 9.0, 3.23, 10.11], ["Si", 9.59, 12.27, 8.21], ["Si", 5.19, 2.72, 4.06], ["Si", 5.68, 10.16, 0.11], ["Si", 2.09, 5.0, 2.18], ["Si", 5.4, 4.14, 11.47], ["Si", 10.24, 4.14, 3.28], ["Si", 11.9, 2.29, 3.26], ["Si", 2.36, 2.37, 0.03], ["Si", 8.7, 8.48, 2.96], ["Si", 12.18, 7.04, 1.55], ["Si", 12.78, 12.14, 5.15], ["Si", 4.17, 12.01, 12.35], ["Si", 1.53, 5.02, 11.27], ["Si", 8.36, 6.67, 5.1], ["Si", 5.92, 10.79, 3.39], ["Si", 1.91, 8.96, 11.06], ["Si", 7.17, 1.96, 1.06], ["Si", 11.11, 3.58, 7.42], ["Si", 4.77, 9.0, 6.73], ["Si", 12.21, 7.12, 5.46], ["Si", 5.06, 1.48, 2.02], ["Si", 5.02, 5.12, 9.19], ["Si", 10.64, 1.15, 12.06], ["Si", 3.31, 1.94, 8.08], ["Si", 1.19, 10.56, 6.98], ["Ti", 10.51, 1.8, 9.45], ["Ti", 6.91, 8.77, 11.28], ["Ti", 10.14, 9.7, 7.88], ["Ti", 0.76, 7.1, 9.91], ["Ti", 5.53, 4.15, 1.8], ["Ti", 0.05, 2.7, 11.64], ["Ti", 4.03, 6.81, 2.39], ["Ti", 5.56, 7.54, 9.0], ["Ti", 11.93, 4.57, 5.16], ["Ti", 3.61, 4.85, 4.22], ["Ti", 10.99, 7.52, 9.54], ["Ti", 2.14, 0.47, 11.35], ["Ti", 7.73, 3.48, 3.2], ["Ti", 2.96, 2.67, 2.46], ["Ti", 5.75, 2.63, 9.14], ["Ti", 11.92, 5.86, 11.91], ["Ti", 12.59, 8.53, 7.54], ["Ti", 9.74, 7.75, 0.77], ["Ti", 6.23, 12.25, 1.33], ["Ti", 12.43, 9.93, 9.78], ["Ti", 7.61, 4.27, 0.14], ["Ti", 3.64, 11.3, 7.05], ["Ti", 12.33, 8.84, 12.39], ["Ti", 8.41, 10.29, 0.6], ["Ti", 11.08, 9.59, 2.38], ["Ti", 10.11, 6.49, 6.93], ["Ti", 7.44, 8.4, 7.01], ["Ti", 9.61, 11.96, 10.81], ["Ti", 4.39, 0.08, 9.56], ["Ti", 7.48, 4.79, 10.22], ["Ti", 6.32, 8.66, 1.98], ["Ti", 0.2, 1.13, 1.07], ["Ti", 1.13, 3.64, 4.2], ["Ti", 3.59, 6.7, 10.91], ["Ti", 8.55, 1.03, 6.42], ["Ti", 3.75, 10.65, 1.94], ["Ti", 4.2, 10.0, 10.73], ["Ti", 6.73, 3.23, 5.98], ["Ti", 12.38, 12.59, 10.74], ["Ti", 3.08, 3.22, 10.34], ["Ti", 3.68, 8.64, 0.31], ["Ti", 6.96, 0.55, 3.92], ["Ti", 10.07, 5.26, 1.08], ["Ti", 6.63, 11.86, 11.27], ["Ti", 4.53, 6.67, 6.09], ["Ti", 9.85, 9.29, 11.16], ["Ti", 0.56, 11.57, 2.53], ["Ti", 2.27, 11.05, 4.56], ["Ti", 1.61, 10.88, 12.74], ["Ti", 8.18, 10.99, 6.39], ["Ti", 5.87, 11.17, 5.88], ["Ti", 7.94, 1.78, 11.25], ["Ti", 1.84, 5.84, 6.06], ["Ti", 4.99, 1.69, 12.14], ["Ti", 2.5, 5.57, 8.66], ["Ti", 12.49, 9.64, 4.82], ["Ti", 8.39, 7.29, 9.05], ["Ti", 10.42, 11.62, 5.71], ["Ti", 5.65, 10.33, 8.71], ["Ti", 3.11, 2.05, 5.34], ["Ti", 1.67, 6.82, 0.37], ["Ti", 10.98, 12.61, 3.14], ["Ti", 4.2, 4.12, 6.93], ["Ti", 10.06, 4.92, 9.31], ["Ti", 10.13, 3.76, 11.76], ["Ti", 8.42, 3.17, 8.14], ["Ti", 2.06, 8.46, 5.82], ["Ti", 12.56, 5.78, 7.79], ["Ti", 9.8, 8.84, 5.26], ["Ti", 1.14, 6.76, 3.58], ["Ti", 8.06, 10.18, 9.24], ["Ti", 6.67, 8.57, 4.63], ["Ti", 8.5, 10.98, 3.45], ["Ti", 11.37, 11.54, 0.42], ["Ti", 12.73, 4.03, 9.57], ["Ti", 10.04, 2.44, 1.41], ["Ti", 1.87, 11.36, 9.37], ["Ti", 12.15, 12.18, 7.89], ["Ti", 7.13, 0.19, 8.74], ["Ti", 4.27, 12.73, 3.94], ["Ti", 12.5, 4.3, 1.63], ["Ti", 5.85, 6.45, 12.68], ["Ti", 6.2, 5.48, 4.4], ["Ti", 9.15, 4.25, 5.6], ["Ti", 9.52, 1.79, 4.13], ["Ti", 7.06, 5.53, 7.39], ["Ti", 3.45, 4.62, 0.16], ["Ti", 1.71, 0.31, 6.79], ["Ti", 5.3, 0.99, 6.64], ["Ti", 8.95, 6.47, 11.56], ["Ti", 4.07, 8.98, 4.14], ["Ti", 1.27, 0.95, 3.77], ["Ti", 0.94, 1.39, 9.16], ["Ti", 10.57, 6.67, 3.56], ["Ti", 11.87, 1.63, 5.86], ["Ti", 1.39, 9.07, 2.26], ["Ti", 8.89, 0.11, 1.09], ["Ti", 2.79, 8.62, 8.56], ["Ti", 2.87, 0.2, 1.49], ["Ti", 1.12, 3.23, 7.13], ["Ti", 7.75, 6.11, 2.35]]}, "run_times": ["melting and quenching, on the learned potential PET-MAD-XS, 3 runs (140 atoms): 1,070 to 1,128 s each on 4 vCPUs (AMD EPYC).", "relaxations with the learned potential PET-MAD, and not DFT, 3 runs (140 atoms): 26 to 51 s each on 4 vCPUs (AMD EPYC).", "PBEsol relaxation, in VASP, 3 runs (140 atoms): 4,280 to 4,877 s each on 32 vCPUs (AMD EPYC).", "r²SCAN single point with optical matrix elements, in VASP, 3 runs (140 atoms): 1,461 to 4,070 s each on 32 vCPUs (AMD EPYC).", "PBEsol single point with optical matrix elements, in VASP, 3 runs (140 atoms): 1,012 to 1,472 s each on 32 vCPUs (AMD EPYC).", "LDA single point with optical matrix elements, in VASP, 3 runs (140 atoms): 956 to 1,239 s each on 32 vCPUs (AMD EPYC, Intel Xeon)."]}